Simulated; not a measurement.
{"title": "AlCl₃(g) → AlCl₂* + Cl*, at two bonded surface atoms (bare Ga and bare N) on GaN(10-10)", "sort": "dissociative adsorption", "process": "epitaxy on GaN from the vapour, or its doping, pretreatment or contamination", "equation": "AlCl₃(g) → AlCl₂* + Cl*", "surface": "GaN(10-10): the unreconstructed m-plane. It is clean. The site is two bonded surface atoms (Ga and N), which are bare. In the equation, * marks a group on the surface.", "molecules": ["aluminium trichloride"], "series": [{"series": "dissociative adsorption, as the reaction changes (crystal: GaN; face: (10-10); cover of the other sites: none; at two bonded surface atoms (bare Ga and bare N))", "what_changes": "the reaction", "here": "AlCl₃(g) → AlCl₂* + Cl*"}, {"series": "dissociative adsorption, as the face changes (reaction: AlCl₃(g) → AlCl₂* + Cl*; crystal: GaN; cover of the other sites: none)", "what_changes": "the face", "here": "(10-10), at two bonded surface atoms (bare Ga and bare N)"}, {"series": "dissociative adsorption, as the crystal changes (reaction: AlCl₃(g) → AlCl₂* + Cl*; face: (10-10); cover of the other sites: none; site: two bonded surface atoms)", "what_changes": "the crystal", "here": "GaN, at two bonded surface atoms (bare Ga and bare N)"}, {"series": "dissociative adsorption, as the site changes (reaction: AlCl₃(g) → AlCl₂* + Cl*; crystal: GaN; face: (10-10); cover of the other sites: none)", "what_changes": "the site", "here": "at two bonded surface atoms (bare Ga and bare N)"}], "method": {"slab": "The slab has 6 atomic layers, and was built at the bulk's r²SCAN+rVV10 lattice constants. Its lowest two layers are held, as is the underside's ending of H. The top's reconstruction and cover were chosen, and weren't tested against others. For this record DFT relaxed all but the 48 held atoms of the slab's 112 (Ga₄₈N₄₈H₁₆), in a periodic cell of 12.71 by 10.35 Å at 90° (1.32 nm²) that is 25 Å high.", "dft": "Plane-wave PAW DFT in our DFT code, with a cutoff of 510 eV (around which the plane waves fade out), a 2×2 mesh of k-points shifted from Γ by 0.5 and 0.5 of a step, Gaussian smearing of 0.02 eV and a dipole correction. Each gas is one molecule in a box, at the same cutoff. Structures were converged on r²SCAN+rVV10's own forces, to 0.03 eV/Å unless a doubt says otherwise, by our optimiser, in which a learned potential only chooses the next point. Each energy is then a single point with a search for lower electronic states, magnetic ones included. The values in HSE06-D3(BJ), rev-vdW-DF2 and RPBE are such single points on r²SCAN+rVV10's structures, and not those methods' own minima or saddles. RPBE has no dispersion term, so can put a state that dispersion binds, as it does a large adsorbed molecule, far too high. The values on a finer k-mesh are single points on the same structures. VASP 6.6.1 repeated r²SCAN+rVV10's single points, with its own PAW datasets and a cutoff of 600 eV.", "search": "Paths were searched with the potential PET-MAD (PET-MAD-S 1.6, learned from r²SCAN without spin), with D3(BJ) added. From 2 choices of reacting atoms it relaxed 115 poses with the bonds half made, tried to climb from 20 of them to saddles, and drove the bonds from 10 other starts, and found 14 paths, repeats included. The choices were of these sorts: AlCl₂ goes to the Ga atom and Cl to the N atom; AlCl₂ goes to the N atom and Cl to the Ga atom. 4 of the lowest paths were then tried in DFT. The record gives one that runs downhill from the gas if there is one, and otherwise the lowest, preferring those without side reactions. Each saddle has a negative curvature in DFT, and was followed down on both sides. A lower path, or another reaction altogether, may exist. Any barrier between the gas and the path's start wasn't searched for in DFT.", "zero_point_terms": "They are harmonic, from the vibrations of 10 atoms at and around the reacting bonds, with all the others held. Each is for r²SCAN+rVV10's own states, and needn't suit a method whose value is between others.", "warnings": "The optimiser's points go through the program's interface for dynamics, which can warn of a trajectory's energy whenever the search jumps to an unrelated structure. A real change of electronic state at a given structure shows against its single point, and is then listed as a doubt."}, "known_errors": ["This sort of step missed our check against measurements. Against 3 measured activation energies of hydrides' and HCl's sticking on Si(001) and Ge(001), with zero-point terms added and the lowest of our mechanisms for each, r²SCAN+rVV10 was off by 0.33 eV on average (98% of their mean size), and too low in each. On the same structures the error was 0.26 eV (77%) in HSE06-D3(BJ), 0.21 eV (62%) in rev-vdW-DF2, 0.19 eV (57%) in RPBE. An apparent activation energy of sticking is only a rough measure of the saddle's energy from the gas.", "In 94 random steps of this kind, a second search with two to four times the tries found a path more than 0.1 eV lower, or one with no barrier, in 6, where barriers averaged 1.0 eV. Six slower ones hadn't ended, and neither search can find a mechanism that wasn't among its routes.", "On our structures, mostly of non-metals, VASP's single points repeated 133 of r²SCAN+rVV10's barriers to 0.008 eV on average (1% of their mean size), and 159 reaction energies to 0.012 eV (1%). A finer k-mesh moved such values by under 0.01 eV on average (under 1%), and by 0.17 eV at most.", "Energies are electronic ones, extrapolated to no smearing, with no zero-point, thermal or entropy terms and no spin–orbit coupling. They hold for this slab and coverage, and the slab's size wasn't varied for this case."], "reacting_bonds": {"site_and_mechanism": "AlCl₂ goes to the Ga atom and Cl to the N atom", "bonds_to_form": ["Al113–Ga2", "Cl114–N6"], "bonds_to_break": ["Al113–Cl114"]}, "outcome": "One saddle was found on the path.", "values": [{"quantity": "barrier"}, {"quantity": "saddle's energy from the gas"}, {"quantity": "reverse barrier"}, {"quantity": "adsorption energy", "definition": "The energy of the path's start less that of the reactants apart. It's negative where the gas binds, before it reacts. Only places near the reacting sites were searched.", "eV": {"r²SCAN+rVV10": -3.42, "HSE06-D3(BJ)": -3.7, "rev-vdW-DF2": -3.05, "RPBE": -2.01, "r²SCAN+rVV10 on a finer k-mesh": -3.42, "r²SCAN+rVV10 in VASP": -3.42}, "agreement": "The slab's 3 methods with dispersion agree on the sign, and span 0.65 eV, or 19% of r²SCAN+rVV10's value. RPBE, without dispersion, has the same sign as r²SCAN+rVV10.", "zero_point_term_to_add_eV": {"r²SCAN+rVV10": 0.04}}, {"quantity": "reaction energy", "definition": "The energy of the path's end less that of the reactants apart. It's negative where the step releases energy. The product is the minimum in which this path ends, and may not be the lowest.", "eV": {"r²SCAN+rVV10": 0.67, "HSE06-D3(BJ)": 0.43, "rev-vdW-DF2": 0.68, "RPBE": 1.67, "r²SCAN+rVV10 on a finer k-mesh": 0.67, "r²SCAN+rVV10 in VASP": 0.65}, "agreement": "The slab's 3 methods with dispersion agree on the sign, and span 0.25 eV, or 37% of r²SCAN+rVV10's value. RPBE, without dispersion, has the same sign as r²SCAN+rVV10.", "zero_point_term_to_add_eV": {"r²SCAN+rVV10": 0.0}}, {"quantity": "reaction energy to the lowest product found", "definition": "The same equation's energy, to the lowest product of a separate search over sites and conformers, which a learned potential proposed and DFT relaxed. No path to that product was calculated. This case's series take this value. Its route or site, before it relaxed: AlCl₂ goes to the N atom and Cl to the Ga atom. In it Ga2 is bonded to N23, N22, N6 and Cl114; N6 is bonded to Al113, Ga26, Ga2 and Ga27; Al113 is bonded to N5, N6, Cl116 and Cl115; Cl114 is bonded to Ga2. It's also held by Ga1–Cl115.", "eV": {"r²SCAN+rVV10": -3.56, "HSE06-D3(BJ)": -3.86, "rev-vdW-DF2": -3.21, "RPBE": -2.11, "r²SCAN+rVV10 on a finer k-mesh": -3.56, "r²SCAN+rVV10 in VASP": -3.57}, "agreement": "The slab's 3 methods with dispersion agree on the sign, and span 0.65 eV, or 18% of r²SCAN+rVV10's value. RPBE, without dispersion, has the same sign as r²SCAN+rVV10."}], "states": {"about": "All of these are r²SCAN+rVV10's, unless a key names another method. An atom's number is its place in the cell, and a bonded neighbour is any atom within about 1.3 times the sum of the covalent radii, which at a saddle can be a mere contact. Energies count from the surface before the step, with any arriving gas far away. An imaginary wavenumber is from DFT's curvature along a direction that the optimiser's model gave, so its size is a lower limit. A slab's gap and edges are those of the whole thin slab at its k-points, surface states and underside included, so they aren't the material's own. Those points omit Γ, so they can overstate even the slab's gap, and serve only to compare states. Where a molecule has no bound empty level, its LUMO is a state of its box. The dipole is the whole cell's, and is positive where its positive end is on top.", "in_order": [{"state": "the surface before the step", "is": "a minimum", "bonded_neighbours_Å": {"Ga2": "N6 1.81, N22 1.90, N23 1.90", "N6": "Ga2 1.81, Ga26 1.88, Ga27 1.88"}, "bader_charges_e": {"Ga2": 1.55, "N6": -1.59}, "gap_eV": {"r²SCAN+rVV10": 2.66, "HSE06-D3(BJ)": 3.49}, "band_edges_from_the_vacuum_eV": {"r²SCAN+rVV10": {"highest_filled": -5.93, "lowest_empty": -3.26}, "HSE06-D3(BJ)": {"highest_filled": -6.32, "lowest_empty": -2.84}}, "dipole_e_Å": 0.14}, {"state": "the arriving gas", "is": "a molecule of AlCl₃", "lengths_Å": {"Al113–Cl114": 2.07}, "bonded_neighbours_Å": {"Al113": "Cl115 2.07, Cl116 2.07, Cl114 2.07", "Cl114": "Al113 2.07"}, "bader_charges_e": {"Al113": 2.44, "Cl114": -0.81}, "homo_lumo_gap_eV": {"r²SCAN+rVV10": 6.51, "HSE06-D3(BJ)": 7.14}}, {"state": "the path's start", "is": "a minimum", "energy_eV": -3.42, "lengths_Å": {"Al113–Ga2": 2.91, "Cl114–N6": 3.2, "Al113–Cl114": 2.22}, "bonded_neighbours_Å": {"Ga2": "N22 1.89, N23 1.90, N6 1.92, Cl115 2.45", "N6": "Al113 1.84, Ga2 1.92, Ga27 1.94, Ga26 1.97", "Al113": "N6 1.84, Cl116 2.10, Cl114 2.22, Cl115 2.27", "Cl114": "Al113 2.22, Ga10 2.57"}, "bader_charges_e": {"Ga2": 1.66, "N6": -1.89, "Al113": 2.47, "Cl114": -0.78, "sum over the atoms from the gas": 0.12}, "gap_eV": {"r²SCAN+rVV10": 2.63, "HSE06-D3(BJ)": 3.49}, "dipole_e_Å": -0.13, "other_bonds_since_the_reactants": "Ga2–Cl115, N6–Al113 and Ga10–Cl114 formed"}, {"state": "the saddle", "is": "a saddle", "energy_eV": 0.7, "lengths_Å": {"Al113–Ga2": 2.43, "Cl114–N6": 2.0, "Al113–Cl114": 2.99}, "angles_deg": {"Cl114–Al113–Ga2": 132, "Al113–Cl114–N6": 39}, "imaginary_wavenumber_per_cm": 255, "bonded_neighbours_Å": {"Ga2": "N23 1.95, N22 1.97, N14 2.22, Al113 2.43", "N6": "Al113 1.92, Cl114 2.00, Ga26 2.08, Ga27 2.09", "Al113": "N6 1.92, Cl116 2.10, Cl115 2.27, Ga2 2.43", "Cl114": "N6 2.00, Ga10 2.37"}, "bader_charges_e": {"Ga2": 0.68, "N6": -1.27, "Al113": 2.33, "Cl114": -0.23, "sum over the atoms from the gas": 0.52}, "gap_eV": {"r²SCAN+rVV10": 1.09, "HSE06-D3(BJ)": 1.84}, "dipole_e_Å": -0.21, "other_bonds_since_the_reactants": "Ga1–Cl115, Ga2–N14, N6–Al113 and Ga10–Cl114 formed, and Ga2–N6 parted"}, {"state": "the path's end", "is": "a minimum", "energy_eV": 0.67, "lengths_Å": {"Al113–Ga2": 2.39, "Cl114–N6": 1.84, "Al113–Cl114": 2.93}, "bonded_neighbours_Å": {"Ga2": "N23 1.97, N22 2.00, N14 2.18, Al113 2.39", "N6": "Cl114 1.84, Al113 1.97, Ga26 2.09, Ga27 2.11", "Al113": "N6 1.97, Cl116 2.10, Cl115 2.28, Ga2 2.39", "Cl114": "N6 1.84, Ga10 2.43"}, "bader_charges_e": {"Ga2": 0.59, "N6": -1.24, "Al113": 2.33, "Cl114": -0.13, "sum over the atoms from the gas": 0.61}, "gap_eV": {"r²SCAN+rVV10": 1.84, "HSE06-D3(BJ)": 2.75}, "dipole_e_Å": -0.21, "other_bonds_since_the_reactants": "Ga1–Cl115, Ga2–N14, N6–Al113 and Ga10–Cl114 formed, and Ga2–N6 parted"}]}, "structures": {"about": "Positions in Å of the reacting groups and the atoms that hold them, with the vacuum along +z. The slab is periodic in its plane, so two bonded atoms may be printed a cell apart. The minima and saddles are r²SCAN+rVV10's.", "the path's start": "Ga1 1.59 2.71 13.64; Ga2 4.73 2.61 13.79; N6 4.81 4.52 13.90; Ga10 4.73 7.87 13.80; N14 4.75 -0.66 13.90; N22 3.17 1.91 12.97; N23 6.33 1.91 13.03; Ga26 3.16 5.15 13.03; Ga27 6.40 5.15 12.99; Al113 4.92 4.77 15.71; Cl114 4.06 6.79 16.03; Cl115 4.10 2.70 16.15; Cl116 6.64 4.82 16.91", "the saddle": "Ga1 1.67 2.72 13.82; Ga2 4.81 1.75 14.03; N6 4.70 4.84 14.37; Ga10 4.75 8.00 13.77; N14 4.77 -0.45 13.80; N22 3.16 1.88 12.96; N23 6.41 1.84 12.93; Ga26 3.13 5.22 13.07; Ga27 6.35 5.18 13.14; Al113 4.46 3.48 15.70; Cl114 4.68 6.46 15.56; Cl115 2.40 2.68 16.20; Cl116 5.49 3.79 17.50", "the path's end": "Ga1 1.67 2.72 13.83; Ga2 4.83 1.69 14.10; N6 4.69 4.88 14.38; Ga10 4.75 8.00 13.74; N14 4.78 -0.47 13.80; N22 3.18 1.88 12.98; N23 6.41 1.84 12.93; Ga26 3.12 5.22 13.06; Ga27 6.35 5.18 13.13; Al113 4.47 3.43 15.70; Cl114 4.68 6.34 15.50; Cl115 2.36 2.71 16.20; Cl116 5.43 3.83 17.53"}, "run_times": ["relaxations with the learned potential PET-MAD and D3(BJ) (112 atoms): 22 s on 8 vCPUs (Intel Xeon).", "search for the step's paths with the learned potential PET-MAD and D3(BJ) (116 atoms): 3,184 s on 16 vCPUs (AMD EPYC).", "r²SCAN+rVV10 relaxation in our DFT code, with the learned potential PET-MAD choosing the steps, 5 runs (112 to 116 atoms): 55 to 294 s each on 16 vCPUs (AMD EPYC, AMD EPYC 9755, Intel Xeon).", "r²SCAN+rVV10 single point in our DFT code, with a search for lower electronic states, 8 runs (112 to 116 atoms): 89 to 386 s each on 16 vCPUs (AMD EPYC, Intel Xeon).", "r²SCAN+rVV10 relaxation of a molecule in our DFT code, with the learned potential PET-MAD choosing the steps (4 atoms): 15 s on 8 vCPUs (AMD EPYC).", "r²SCAN+rVV10 single point of a molecule in our DFT code, with a search for lower electronic states, 2 runs (4 atoms): 17 to 30 s each on 8 vCPUs (AMD EPYC, AMD EPYC 9755).", "r²SCAN+rVV10 search for saddles and their ends in our DFT code, with the learned potential PET-MAD choosing the steps (116 atoms): 4,544 s on 16 vCPUs (Intel Xeon).", "rev-vdW-DF2 single point of a molecule in our DFT code, with a search for lower electronic states (4 atoms): 14 s on 8 vCPUs (AMD EPYC).", "RPBE single point of a molecule in our DFT code, with a search for lower electronic states (4 atoms): 5 s on 8 vCPUs (AMD EPYC).", "HSE06-D3(BJ) single point of a molecule in our DFT code, with a search for lower electronic states (4 atoms): 14 s on 8 vCPUs (AMD EPYC).", "rev-vdW-DF2 single point in our DFT code, with a search for lower electronic states, 2 runs (112 to 116 atoms): 70 to 292 s each on 16 vCPUs (AMD EPYC, Intel Xeon).", "RPBE single point in our DFT code, with a search for lower electronic states, 2 runs (112 to 116 atoms): 53 to 256 s each on 16 vCPUs (AMD EPYC, Intel Xeon).", "HSE06-D3(BJ) single point in our DFT code, with a search for lower electronic states (112 atoms): 26 s on one H200.", "r²SCAN+rVV10 single point in our DFT code, with a search for lower electronic states, 2 runs (112 to 116 atoms): 360 to 463 s each on 32 vCPUs (AMD EPYC 9755).", "rev-vdW-DF2 single points on 3 structures in our DFT code, with a search for lower electronic states (116 atoms): 735 s on 16 vCPUs (Intel Xeon).", "RPBE single points on 3 structures in our DFT code, with a search for lower electronic states (116 atoms): 221 s on 16 vCPUs (AMD EPYC).", "HSE06-D3(BJ) single points on 3 structures in our DFT code, with a search for lower electronic states (116 atoms): 4,916 s on 16 vCPUs (AMD EPYC 9755).", "r²SCAN+rVV10 single points on 3 structures in our DFT code, with a search for lower electronic states (116 atoms): 1,050 s on 32 vCPUs (Intel Xeon).", "r²SCAN+rVV10 force constants by finite differences in our DFT code, 4 runs (112 to 116 atoms): 382 to 2,339 s each on 16 vCPUs (AMD EPYC, Intel Xeon).", "r²SCAN+rVV10 force constants by finite differences in our DFT code (4 atoms): 72 s on 8 vCPUs (AMD EPYC).", "search for the lowest product with the learned potential PET-MAD and D3(BJ) (116 atoms): 410 s on 16 vCPUs (AMD EPYC).", "HSE06-D3(BJ) single point in our DFT code, with a search for lower electronic states (116 atoms): 781 s on 16 vCPUs (AMD EPYC).", "ωB97M-V single point in our DFT code, with a search for lower electronic states (116 atoms): 4,567 s on 16 vCPUs (Intel Xeon)."]}